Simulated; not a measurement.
{"title": "The residual resistivity of amorphous Ir72Ta18N10", "composition, at.%": {"Ir": 72.1, "Ta": 17.9, "N": 10.0}, "series": ["The residual resistivity of amorphous Ir–Ta–N with Ir:Ta about 4:1", "The residual resistivity of amorphous Ir–Ta–N with about 10 at.% N"], "method": "The Kubo–Greenwood formula, summed by our own script on the levels and velocities of plane-wave PAW DFT in VASP 6.6.1, in r²SCAN, PBEsol and LDA, all on structures that PBEsol relaxed at 520 eV on 2×2×2 k-points. Each method has one self-consistent run on each cell, on 8 other inequivalent k-points, at 400 eV, with a Gaussian smearing of 0.1 eV and the PBE PAW datasets N, Ta and Ir. The runs have no spin, and no moments were tried. A periodic cell conducts perfectly by itself, so each one's conductivity, as a mean over directions, was summed with an added scattering rate η of 0.1 to 0.5 eV (a Lorentzian's half width), and fitted to 1/(ρ + aη) + cη. The result is the cells' mean ρ, and the extrapolation is our own. The atoms are at rest, so it leaves out phonons, as well as grain boundaries, surfaces, spin–orbit coupling and localisation beyond the cell.", "structures found by": "Three glasses of 140 atoms in a cube were quenched on the learned potential PET-MAD-XS, which has no spin, with every mass set to 40 u. Each random packing was held at 4200 K for 4 ps, cooled to 1260 K at a fixed volume, in 20 ps, and then further at zero pressure. The learned potential PET-MAD relaxed its atoms, and PBEsol then relaxed those and its volume. That is a far faster quench than any real one, and a deposited film may be less dense, differently ordered, partly crystalline or of several phases.", "our tests": "We haven't tested the size of the glass's cell, or the speed of its quench.", "lab check": "This method missed its lab check on glasses. r²SCAN (or PBEsol, for one with moments) was off by a factor of 1.5 on average, where our limit for passing is 1.35, against the measured resistivities of 14 amorphous alloys of transition metals with Si, Al or N. It was too low for 12 of them, and sevenfold too low for the richest in Si. It also put two of Ti with Si in the wrong order, among three pairs that differ only in composition. All were of two elements, only one had N, and none had Cu, Ru, Rh, Ir, B, C, O or two transition metals.", "results": {"r²SCAN": {"the residual resistivity, in µΩ·cm": 134, "the same from each cell alone, µΩ·cm": [129, 134, 139], "the same from η of 0.2 to 0.6 eV, µΩ·cm": 134, "states at the Fermi level, per eV and atom": 0.72}, "PBEsol": {"the residual resistivity, in µΩ·cm": 129, "the same from each cell alone, µΩ·cm": [126, 129, 133], "the same from η of 0.2 to 0.6 eV, µΩ·cm": 129, "states at the Fermi level, per eV and atom": 0.78}, "LDA": {"the residual resistivity, in µΩ·cm": 128, "the same from each cell alone, µΩ·cm": [124, 127, 131], "the same from η of 0.2 to 0.6 eV, µΩ·cm": 128, "states at the Fermi level, per eV and atom": 0.78}}, "the methods' range, as % of their mean": 5, "each element's rough share of the states at the Fermi level within the atoms' spheres, in r²SCAN, %": {"Ir": 89, "Ta": 10, "N": 2}, "the relaxed cells, in PBEsol": {"density, g/cm³": 19.6, "shortest and typical distance from an atom of the first element to the nearest of the second, Å": {"N–N": [2.51, 2.82], "N–Ta": [1.97, 2.03], "N–Ir": [1.96, 2.04], "Ta–Ta": [3.03, 3.22], "Ta–Ir": [2.48, 2.63], "Ir–Ir": [2.46, 2.57]}}, "the first cell": {"vectors, Å": [[12.703, 0.0, 0.0], [0.0, 12.703, 0.0], [0.0, 0.0, 12.703]], "atoms, Å": [["N", 7.82, 3.63, 10.1], ["N", 3.66, 9.6, 10.12], ["N", 10.11, 8.98, 3.53], ["N", 0.72, 2.35, 11.24], ["N", 8.79, 6.63, 2.59], ["N", 12.08, 5.8, 12.47], ["N", 10.26, 2.07, 10.31], ["N", 5.05, 7.73, 0.66], ["N", 2.84, 12.62, 9.87], ["N", 7.46, 5.04, 0.66], ["N", 11.98, 4.14, 10.01], ["N", 1.03, 12.69, 4.72], ["N", 9.72, 4.2, 11.83], ["N", 11.85, 10.84, 4.89], ["Ta", 2.77, 11.77, 4.35], ["Ta", 7.81, 3.44, 12.13], ["Ta", 5.82, 1.53, 1.18], ["Ta", 2.65, 1.97, 10.6], ["Ta", 8.05, 4.71, 2.6], ["Ta", 9.86, 10.37, 5.04], ["Ta", 0.44, 1.14, 0.06], ["Ta", 1.47, 6.71, 6.26], ["Ta", 0.56, 4.31, 11.74], ["Ta", 0.33, 11.64, 6.36], ["Ta", 6.84, 6.87, 0.1], ["Ta", 3.85, 6.63, 1.81], ["Ta", 10.22, 6.15, 11.84], ["Ta", 12.27, 2.01, 9.62], ["Ta", 8.21, 2.02, 4.9], ["Ta", 9.34, 7.26, 4.51], ["Ta", 10.09, 0.24, 11.08], ["Ta", 2.06, 10.57, 9.51], ["Ta", 0.4, 5.01, 8.65], ["Ta", 12.25, 12.03, 3.29], ["Ta", 9.8, 4.04, 9.72], ["Ta", 3.98, 8.2, 11.61], ["Ta", 5.4, 10.23, 9.18], ["Ta", 1.61, 1.85, 5.36], ["Ta", 5.23, 5.72, 8.73], ["Ir", 3.07, 1.44, 0.73], ["Ir", 4.83, 0.31, 9.65], ["Ir", 8.35, 2.07, 2.16], ["Ir", 11.67, 8.01, 5.74], ["Ir", 2.42, 6.28, 11.86], ["Ir", 3.54, 3.95, 2.5], ["Ir", 4.98, 5.37, 11.32], ["Ir", 1.67, 7.3, 3.53], ["Ir", 8.63, 8.12, 11.32], ["Ir", 5.42, 9.41, 1.82], ["Ir", 6.85, 0.19, 3.17], ["Ir", 6.78, 6.67, 5.32], ["Ir", 12.25, 5.79, 4.41], ["Ir", 11.64, 11.74, 0.43], ["Ir", 5.54, 12.04, 7.3], ["Ir", 2.24, 12.19, 11.76], ["Ir", 8.37, 10.89, 11.54], ["Ir", 11.38, 9.82, 7.62], ["Ir", 11.33, 12.28, 8.3], ["Ir", 8.08, 5.88, 7.61], ["Ir", 2.73, 4.66, 9.84], ["Ir", 1.31, 0.25, 8.54], ["Ir", 7.81, 9.29, 0.81], ["Ir", 1.78, 2.78, 8.1], ["Ir", 3.2, 5.41, 4.62], ["Ir", 10.06, 10.27, 1.96], ["Ir", 12.56, 3.4, 1.53], ["Ir", 6.01, 2.79, 3.45], ["Ir", 4.72, 7.89, 4.02], ["Ir", 12.56, 9.3, 9.86], ["Ir", 5.85, 4.62, 6.51], ["Ir", 10.96, 9.35, 12.21], ["Ir", 1.21, 9.1, 7.5], ["Ir", 2.78, 8.96, 5.45], ["Ir", 0.89, 10.04, 12.12], ["Ir", 5.86, 2.04, 6.85], ["Ir", 8.46, 4.72, 5.22], ["Ir", 9.53, 0.0, 3.46], ["Ir", 9.29, 8.28, 7.08], ["Ir", 10.46, 4.15, 3.6], ["Ir", 4.38, 12.0, 2.15], ["Ir", 3.51, 1.48, 3.27], ["Ir", 7.79, 10.5, 3.16], ["Ir", 6.75, 11.66, 0.91], ["Ir", 5.13, 2.47, 11.48], ["Ir", 6.54, 7.96, 7.68], ["Ir", 11.59, 5.74, 1.74], ["Ir", 5.64, 4.21, 0.97], ["Ir", 3.21, 4.7, 7.14], ["Ir", 5.12, 0.48, 4.96], ["Ir", 6.15, 7.77, 10.29], ["Ir", 3.9, 8.09, 8.66], ["Ir", 6.82, 2.09, 9.38], ["Ir", 9.74, 7.59, 1.1], ["Ir", 4.28, 6.94, 6.41], ["Ir", 4.37, 2.91, 8.83], ["Ir", 4.78, 12.46, 12.15], ["Ir", 10.38, 3.25, 6.14], ["Ir", 7.97, 9.43, 9.24], ["Ir", 9.15, 12.54, 0.75], ["Ir", 12.06, 7.32, 8.2], ["Ir", 1.67, 11.78, 1.64], ["Ir", 0.59, 9.57, 4.32], ["Ir", 12.54, 12.02, 10.6], ["Ir", 9.09, 11.02, 7.53], ["Ir", 3.41, 10.29, 0.33], ["Ir", 11.06, 1.29, 1.67], ["Ir", 11.46, 1.83, 4.2], ["Ir", 2.98, 11.13, 7.05], ["Ir", 10.0, 1.83, 8.3], ["Ir", 7.51, 11.82, 5.47], ["Ir", 8.02, 3.29, 7.35], ["Ir", 7.28, 12.01, 9.48], ["Ir", 7.56, 5.61, 10.3], ["Ir", 10.06, 3.64, 1.0], ["Ir", 11.67, 7.88, 3.09], ["Ir", 3.15, 3.91, 12.48], ["Ir", 0.06, 7.47, 11.64], ["Ir", 1.75, 8.06, 0.98], ["Ir", 10.58, 5.78, 6.68], ["Ir", 1.17, 3.87, 3.78], ["Ir", 3.47, 1.0, 7.03], ["Ir", 12.63, 9.79, 1.77], ["Ir", 4.99, 9.59, 6.56], ["Ir", 5.84, 10.08, 11.81], ["Ir", 1.56, 5.4, 1.48], ["Ir", 12.31, 1.56, 6.93], ["Ir", 1.02, 1.43, 2.64], ["Ir", 5.58, 5.46, 3.37], ["Ir", 10.12, 0.36, 5.99], ["Ir", 2.98, 9.59, 2.86], ["Ir", 10.29, 10.57, 9.91], ["Ir", 9.87, 6.71, 9.3], ["Ir", 7.94, 0.67, 7.44], ["Ir", 7.38, 9.16, 5.36], ["Ir", 4.05, 3.02, 5.25], ["Ir", 7.32, 0.76, 11.73], ["Ir", 7.13, 7.72, 2.96], ["Ir", 0.18, 4.11, 6.25], ["Ir", 1.6, 7.19, 9.51], ["Ir", 5.37, 10.61, 4.23]]}, "run_times": ["melting and quenching, on the learned potential PET-MAD-XS, 3 runs (140 atoms): 925 to 934 s each on 4 vCPUs (Intel Xeon).", "relaxations with the learned potential PET-MAD, and not DFT, 3 runs (140 atoms): 26 to 34 s each on 4 vCPUs (AMD EPYC).", "PBEsol relaxation, in VASP, 7 runs (140 atoms): 462 to 4,267 s each on 32 vCPUs (AMD EPYC).", "r²SCAN single point with optical matrix elements, in VASP, 3 runs (140 atoms): 1,633 to 2,049 s each on 32 vCPUs (AMD EPYC, Intel Xeon).", "PBEsol single point with optical matrix elements, in VASP, 3 runs (140 atoms): 1,228 to 2,225 s each on 32 vCPUs (AMD EPYC).", "LDA single point with optical matrix elements, in VASP, 3 runs (140 atoms): 1,074 to 1,734 s each on 32 vCPUs (AMD EPYC, Intel Xeon)."]}